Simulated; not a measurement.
{"property": "hyperfine couplings of a paramagnetic defect, as ESR and ENDOR would see them", "host": "4H-SiC", "formula": "SiC", "defect": "Be on a site of Si", "symbol": "Be_Si", "charge": 0, "spin_S": "1", "lies_on": "the hexagonal site of Si", "method": "Every coupling is calculated by DFT, and not measured, in the plane-wave PAW program VASP 6.6.1 (a patched build), with the tensors as in Szász, Hornos, Marsman and Gali (Phys. Rev. B 88, 075202). Each is under its method's name: the screened hybrid HSE06; DD-PBE0, an unscreened hybrid with a share of 1/ε∞ = 0.151 of exact exchange (with ε∞ from r²SCAN in our DFT code); the meta-GGA r²SCAN; or the GGA PBEsol. With less exact exchange a trapped carrier tends to spread further. The cell has 160 sites, on r²SCAN's lattice from our DFT code, with the Γ point alone, a cutoff of 400 eV and the PAW files Be_sv, C and Si_GW. The starting structure and the spin came from an earlier search over sites, shapes and spins, in r²SCAN and HSE06 in our DFT code. HSE06 relaxed it at that spin, aiming at forces under 0.05 eV/Å. Each method was then made self-consistent at that one structure and spin, from HSE06's orbitals. To show the one k-point's error, which is probably smaller in the hybrids, PBEsol was also run on a 2×2×2 Monkhorst–Pack mesh. The contact term includes VASP's perturbative term for the core's polarisation at C, which VASP finds with a GGA's potential in every method. It leaves out the frozen core's polarisation at Si. The calculation is scalar-relativistic, with no spin–orbit coupling, and so has no g shift and no orbital term. It has no vibrations either. Nuclear spins, moments and abundances are from EasySpin's table, after Stone (IAEA INDC(NDS)-0658 and 0650).", "lab_check": "For nuclei other than transition-metal guests' own, the method passed its check against 73 measured couplings of 45 centres: HSE06's median error in a coupling's size was 7%, with 65 within 30%. DD-PBE0's was 7%, r²SCAN's 10% and PBEsol's 19%. HSE06's median error in 16 measured quadrupole couplings' sizes was 8%, and 58 of 71 centres had the point group of their source's model. Signs weren't checked, and many of the measured values were read from abstracts or from others' tables. Another 8 measured centres have no finished calculation.", "known_error": "In tests in HSE06 on a few centres, the largest coupling of the atom with the most spin changed by up to 7% in a cell twice as large (5 centres, in SiC, AlN, Si₃N₄ and HfO₂), by up to 3% with a higher cutoff and finer grids (9 centres), and by under 1% when relaxed further (10). In the first two of those tests, weaker couplings changed by up to 11% and 6%. All of those were at the Γ point. For five more centres in smaller cells of InGaZnO₄, In₂O₃ and ZnO, three of them at a mean-value point, the higher cutoff and finer grids changed none by over 4%. In narrower gaps the spin reaches further, and the errors are larger: for Se⁺ in Si, in PBEsol, 512 sites on a mesh changed the nearest Si's coupling by about 20%, and a weaker one by over a factor of two. Each PAW file was tested on a few small radicals or free ions, against all-electron X2C in PySCF in the same functional, with the coupling's operator by our own code. Each isotope below has VASP's error in a for the worst test with s-like spin, and for the worst with pure p or d spin, whose a comes from polarisation alone, where there was such a test. Those errors are percentages of the all-electron HSE06 value, and a positive one lies on the side away from zero. With p or d spin, much of r²SCAN's and PBEsol's difference from HSE06 in a is this error in the core's treatment, so b and the atoms' spins compare the functionals more fairly. The field gradients weren't tested in that way. Quadrupole couplings of B, Zn, Ga, Ge and In may be somewhat off. Searching 61 defects again, with three times the random moves, found a lower state at 7 of their 183 stable charges (4%).", "definitions": "Couplings are for H = S·A·I, with the state's whole spin S, and include the sign of the isotope's magnetic moment. The isotropic part a is the contact term. The axial part b is half of the dipolar principal value of largest size, so an axial tensor has a + 2b along its axis and a − b across it. At g = 2, 28.0 MHz splits a line by 1 mT. Vzz is the electric field gradient's principal value of largest size, and η is |Vxx − Vyy|/|Vzz|. In the methods other than HSE06, b and Vzz are from the principal values whose axes lie nearest to HSE06's. An atom's spin is the net spin, in electrons, of all the space that is nearer to it than to any other atom, so a vacancy's is shared among its neighbours. The parts by angular momentum are those within its PAW sphere, which misses much of a diffuse orbital and can take in some of a neighbour's. Places are in Å from the defect's middle. They and the axes are in the Cartesian frame of the primitive cell below. A small v is a vacancy.", "notes": ["Another state, with Sz = 0, was relaxed too, and in HSE06 lies 0.05 eV above this one. That one has opposed spins, and so is a mixture of spin states, whose own energies usually lie further apart.", "The quadrupole coupling of Be may be somewhat too large, through its PAW file.", "In r²SCAN the a of Be is a little rough. "], "structure_in_HSE06": {"in_words": "One Be lies on a 4-fold site of Si, with 4 C at 1.77 to 2.07 Å.", "atoms_as_element_x_y_z_spin": ["Be 0.00 0.00 0.00 0.13", "C 0.00 0.11 1.77 0.07", "C 0.00 -1.68 -0.78 0.21", "C -1.60 1.02 -0.79 0.44", "C 1.61 1.03 -0.79 0.44"]}, "spin_on_all_atoms_by_element": {"HSE06": {"Be": 0.13, "C": 1.79, "Si": 0.08}, "DD-PBE0": {"Be": 0.12, "C": 1.78, "Si": 0.1}, "r²SCAN": {"Be": 0.1, "C": 1.83, "Si": 0.07}, "PBEsol": {"Be": 0.09, "C": 1.75, "Si": 0.16}, "PBEsol on the mesh": {"Be": 0.11, "C": 1.72, "Si": 0.17}}, "isotopes": {"⁹Be": {"I": "3/2", "γ/2π_MHz/T": -5.983, "Q_barn": 0.0529, "natural_abundance_percent": 100.0, "tests_on_radicals": {"with s-like spin": {"all_electron_a_in_HSE06_MHz": -180, "VASP's_error_percent": {"HSE06": 0, "r²SCAN": -8, "PBEsol": 1}}, "VASP's_error_in_b_in_HSE06_percent": -4}}, "¹³C": {"I": "1/2", "γ/2π_MHz/T": 10.708, "natural_abundance_percent": 1.07, "tests_on_radicals": {"with s-like spin": {"all_electron_a_in_HSE06_MHz": 288, "VASP's_error_percent": {"HSE06": 1, "r²SCAN": 9, "PBEsol": 5}}, "with pure p spin": {"all_electron_a_in_HSE06_MHz": 83.2, "VASP's_error_percent": {"HSE06": 5, "r²SCAN": 40, "PBEsol": 19}}, "VASP's_error_in_b_in_HSE06_percent": 3}}, "²⁹Si": {"I": "1/2", "γ/2π_MHz/T": -8.465, "natural_abundance_percent": 4.6832, "tests_on_radicals": {"with s-like spin": {"all_electron_a_in_HSE06_MHz": -416, "VASP's_error_percent": {"HSE06": 1, "r²SCAN": -5, "PBEsol": 2}}, "with pure p spin": {"all_electron_a_in_HSE06_MHz": -145, "VASP's_error_percent": {"HSE06": 3, "r²SCAN": -15, "PBEsol": 8}}, "VASP's_error_in_b_in_HSE06_percent": -1}}}, "about_the_shells": "No symmetry was imposed on the runs. The approximate point group has those of the crystal's operations that keep the nearby atoms within 0.07 Å (0.2 Å in a flexible network, if its bonds match), and the main spins and their couplings within 15%, in HSE06 or on a mesh if one was run. Spins and tensors are averaged over it, since the supercell and its k-point often have less symmetry than the defect. Where they split like nuclei by more than that, the group found is too low. A shell is the nuclei of one element that lie about as far from the defect's middle and whose principal values match within about 5% of the largest, by symmetry or by chance. Its values are their mean, and its place, neighbours and axis are those of one of them. Only the defect's own atoms, those with the most spin and the most strongly coupled are given, and none that lies nearly as close to the defect's image in the next cell. The values are for one frozen structure, whose spin can be gathered on fewer atoms than ESR finds. A real centre that hops or tunnels between like distortions shows their average, and one on another of the host's sites may differ.", "approximate_point_group": "Cs", "shells": [{"nucleus": "⁹Be", "count": 1, "role": "the defect's own", "place_Å": "0.00 0.00 0.00", "from_the_nearest_atom_with_the_most_spin_Å": 2.06, "neighbours": "3 C at 1.77 to 2.06 Å", "spin_on_each_atom": {"HSE06": 0.129, "DD-PBE0": 0.117, "r²SCAN": 0.1, "PBEsol": 0.093, "PBEsol on the mesh": 0.11}, "spin_in_its_sphere_in_HSE06": {"s": -0.006, "p": 0.069}, "isotropic_a_MHz": {"HSE06": 4.89, "DD-PBE0": 3.44, "r²SCAN": 4.29, "PBEsol": 1.3, "PBEsol on the mesh": 1.25}, "axial_b_MHz": {"HSE06": 0.87, "DD-PBE0": 0.75, "r²SCAN": 0.69, "PBEsol": 0.52, "PBEsol on the mesh": 0.59}, "principal_values_in_HSE06_MHz": [6.63, 4.06, 3.98], "axis_of_b_in_HSE06": "0.00 0.30 0.95", "quadrupole_coupling_eQVzz/h_MHz": {"HSE06": -1.39, "DD-PBE0": -1.29, "r²SCAN": -1.22, "PBEsol": -1.08, "PBEsol on the mesh": -1.16}, "η_in_HSE06": 0.43}, {"nucleus": "¹³C", "count": 2, "role": "the one with the most spin in HSE06", "place_Å": "1.61 1.03 -0.79", "neighbours": "3 Si at 1.87 Å and 1 Be at 2.07 Å", "spin_on_each_atom": {"HSE06": 0.438, "DD-PBE0": 0.392, "r²SCAN": 0.379, "PBEsol": 0.296, "PBEsol on the mesh": 0.33}, "spin_in_its_sphere_in_HSE06": {"s": 0.015, "p": 0.239}, "isotropic_a_MHz": {"HSE06": 27.4, "DD-PBE0": 22.8, "r²SCAN": 35.9, "PBEsol": 16.1, "PBEsol on the mesh": 18.6}, "core's_part_of_a_in_HSE06_MHz": -24.2, "axial_b_MHz": {"HSE06": 19.9, "DD-PBE0": 17.7, "r²SCAN": 17.3, "PBEsol": 12.5, "PBEsol on the mesh": 14.1}, "principal_values_in_HSE06_MHz": [67.3, 8.92, 6.05], "axis_of_b_in_HSE06": "0.82 0.52 -0.26"}, {"nucleus": "¹³C", "count": 1, "place_Å": "0.00 -1.68 -0.78", "from_the_nearest_atom_with_the_most_spin_Å": 3.14, "neighbours": "1 Be at 1.85 Å and 3 Si at 1.86 to 1.88 Å", "spin_on_each_atom": {"HSE06": 0.215, "DD-PBE0": 0.202, "r²SCAN": 0.192, "PBEsol": 0.167, "PBEsol on the mesh": 0.172}, "spin_in_its_sphere_in_HSE06": {"s": 0.009, "p": 0.126}, "isotropic_a_MHz": {"HSE06": 17.1, "DD-PBE0": 14.0, "r²SCAN": 20.3, "PBEsol": 9.53, "PBEsol on the mesh": 11.7}, "core's_part_of_a_in_HSE06_MHz": -12.8, "axial_b_MHz": {"HSE06": 9.39, "DD-PBE0": 8.58, "r²SCAN": 8.03, "PBEsol": 6.31, "PBEsol on the mesh": 6.7}, "principal_values_in_HSE06_MHz": [35.9, 9.73, 5.75], "axis_of_b_in_HSE06": "0.00 1.00 0.03"}, {"nucleus": "²⁹Si", "count": 2, "place_Å": "1.52 2.76 -0.11", "from_the_nearest_atom_with_the_most_spin_Å": 1.87, "neighbours": "4 C at 1.87 to 1.90 Å", "spin_on_each_atom": {"HSE06": 0.007, "DD-PBE0": 0.008, "r²SCAN": 0.004, "PBEsol": 0.01, "PBEsol on the mesh": 0.011}, "spin_in_its_sphere_in_HSE06": {"s": -0.003, "p": -0.001, "d": 0.009}, "isotropic_a_MHz": {"HSE06": 13.0, "DD-PBE0": 11.2, "r²SCAN": 11.7, "PBEsol": 7.02, "PBEsol on the mesh": 6.28}, "axial_b_MHz": {"HSE06": -1.03, "DD-PBE0": -0.95, "r²SCAN": -0.85, "PBEsol": -0.73, "PBEsol on the mesh": -0.71}, "principal_values_in_HSE06_MHz": [14.5, 13.7, 11.0], "axis_of_b_in_HSE06": "0.14 0.97 0.19"}, {"nucleus": "²⁹Si", "count": 2, "place_Å": "-1.53 0.98 -2.66", "from_the_nearest_atom_with_the_most_spin_Å": 1.87, "neighbours": "4 C at 1.87 to 1.89 Å", "spin_on_each_atom": {"HSE06": 0.001, "DD-PBE0": 0.002, "r²SCAN": -0.001, "PBEsol": 0.004, "PBEsol on the mesh": 0.005}, "spin_in_its_sphere_in_HSE06": {"s": -0.003, "p": -0.006, "d": 0.007}, "isotropic_a_MHz": {"HSE06": 11.6, "DD-PBE0": 10.0, "r²SCAN": 10.9, "PBEsol": 6.92, "PBEsol on the mesh": 7.22}, "axial_b_MHz": {"HSE06": 0.23, "DD-PBE0": 0.2, "r²SCAN": 0.24, "PBEsol": 0.12, "PBEsol on the mesh": 0.15}, "principal_values_in_HSE06_MHz": [12.1, 11.5, 11.3], "axis_of_b_in_HSE06": "0.78 -0.52 -0.36"}, {"nucleus": "¹³C", "count": 2, "place_Å": "-3.08 3.65 -0.76", "from_the_nearest_atom_with_the_most_spin_Å": 3.01, "neighbours": "4 Si at 1.89 to 1.91 Å", "spin_on_each_atom": {"HSE06": 0.064, "DD-PBE0": 0.063, "r²SCAN": 0.063, "PBEsol": 0.057, "PBEsol on the mesh": 0.054}, "spin_in_its_sphere_in_HSE06": {"s": 0.003, "p": 0.039}, "isotropic_a_MHz": {"HSE06": 4.85, "DD-PBE0": 4.05, "r²SCAN": 6.64, "PBEsol": 3.05, "PBEsol on the mesh": 4.48}, "core's_part_of_a_in_HSE06_MHz": -4.02, "axial_b_MHz": {"HSE06": 3.55, "DD-PBE0": 3.46, "r²SCAN": 3.44, "PBEsol": 2.91, "PBEsol on the mesh": 2.71}, "principal_values_in_HSE06_MHz": [12.0, 1.4, 1.19], "axis_of_b_in_HSE06": "-0.65 0.75 -0.15"}, {"nucleus": "²⁹Si", "count": 2, "place_Å": "-3.08 0.09 -0.12", "from_the_nearest_atom_with_the_most_spin_Å": 1.87, "neighbours": "4 C at 1.87 to 1.90 Å", "spin_on_each_atom": {"HSE06": 0.007, "DD-PBE0": 0.008, "r²SCAN": 0.006, "PBEsol": 0.011, "PBEsol on the mesh": 0.012}, "spin_in_its_sphere_in_HSE06": {"s": -0.002, "p": -0.002, "d": 0.009}, "isotropic_a_MHz": {"HSE06": 10.3, "DD-PBE0": 8.7, "r²SCAN": 9.25, "PBEsol": 5.12, "PBEsol on the mesh": 5.07}, "axial_b_MHz": {"HSE06": -0.85, "DD-PBE0": -0.86, "r²SCAN": -0.8, "PBEsol": -0.79, "PBEsol on the mesh": -0.86}, "principal_values_in_HSE06_MHz": [11.5, 10.8, 8.61], "axis_of_b_in_HSE06": "0.82 0.49 -0.29"}, {"nucleus": "¹³C", "count": 2, "place_Å": "4.62 0.99 -0.76", "from_the_nearest_atom_with_the_most_spin_Å": 3.01, "neighbours": "4 Si at 1.88 to 1.90 Å", "spin_on_each_atom": {"HSE06": 0.048, "DD-PBE0": 0.049, "r²SCAN": 0.051, "PBEsol": 0.048, "PBEsol on the mesh": 0.05}, "spin_in_its_sphere_in_HSE06": {"s": 0.002, "p": 0.029}, "isotropic_a_MHz": {"HSE06": 4.72, "DD-PBE0": 4.12, "r²SCAN": 6.14, "PBEsol": 3.34, "PBEsol on the mesh": 4.48}, "core's_part_of_a_in_HSE06_MHz": -2.98, "axial_b_MHz": {"HSE06": 2.61, "DD-PBE0": 2.58, "r²SCAN": 2.61, "PBEsol": 2.26, "PBEsol on the mesh": 2.47}, "principal_values_in_HSE06_MHz": [9.94, 2.31, 1.91], "axis_of_b_in_HSE06": "0.94 0.30 -0.17"}], "zero_field_splitting": {"about": "It's for H = D(Sz² − S(S+1)/3) + E(Sx² − Sy²), and has only the electrons' magnetic dipole interaction, in one spin-polarised determinant. That leaves out spin–orbit coupling, which matters beside heavier atoms, or where two spins share one atom or a diatomic. It isn't corrected for spin contamination, which can change it by tens of per cent. A D or an E under about 150 MHz can be wholly the supercell's, and where E is near D/3, D's sign means little. Unless symmetry makes it zero, a small E beside a large D is rough, and is given only as a bound. It missed its check against 8 measured centres in diamond, SiC and h-BN: HSE06's median error in D's size was 42%, with 6 too large, and PBEsol's was 23%.", "D_MHz": {"HSE06": 2030, "DD-PBE0": 1822, "r²SCAN": 1796, "PBEsol": 1406}, "axis_in_HSE06": "0.00 0.26 0.97"}, "agreement_between_methods": {"about": "Each is against HSE06. The overlap is 1 − Σ|s − s′|/Σ(|s| + |s′|) over all atoms, and is 1 where their spins are the same. The counts and the mean are over the shells above that have a principal value of 5 MHz or more in HSE06, and the mean is of the changes' sizes, in the principal value whose axis lies nearest to that of HSE06's largest.", "DD-PBE0": {"overlap_of_the_atoms'_spins": 0.94, "shells_with_the_same_sign_of_a": "8 of 8", "same_strongest_shell": true, "mean_change_in_the_largest_principal_value_percent": 14}, "r²SCAN": {"overlap_of_the_atoms'_spins": 0.91, "shells_with_the_same_sign_of_a": "8 of 8", "same_strongest_shell": true, "mean_change_in_the_largest_principal_value_percent": 9}, "PBEsol": {"overlap_of_the_atoms'_spins": 0.81, "shells_with_the_same_sign_of_a": "8 of 8", "same_strongest_shell": true, "mean_change_in_the_largest_principal_value_percent": 41}}, "host_crystal": {"space_group": "P6_3mc", "primitive_cell_Å": ["3.0779 0.0000 0.0000", "-1.5390 2.6655 0.0000", "0.0000 0.0000 10.0772"], "supercell_matrix": [[0, 4, 0], [2, -1, -1], [-5, -2, 0]], "nearest_image_Å": 12.3}, "run_times": ["a rough start in PBEsol or PBEsol+U, an HSE06 relaxation, and the couplings in HSE06 and then in the three other methods, and in PBEsol on a mesh, in VASP (160 atoms): 11,884 s on 16 vCPUs (AMD EPYC).", "a rough start in PBEsol or PBEsol+U and an HSE06 relaxation of the other state, in VASP (160 atoms): 7,289 s on 16 vCPUs (AMD EPYC)."]}